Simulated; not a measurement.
{"formula": "CuFe(PO4)2", "space_group": "R3", "property": "refractive index and optical absorption", "method": {"name": "r²SCAN+U by independent particles, moved to HSE06's gap, without excitons, local fields, phonons or spin–orbit coupling", "program": "dft", "known_error": "We have no test on magnets, and in our tests on 54 other crystals with direct gaps over 1.2 eV, it missed the refractive index measured below the gap by 3% on average."}, "notes": ["HSE06 can hold up moments and open a false gap in a compound that is really a metal, as many with one d electron or a mixed valence are.", "The onsets share the error of HSE06's gap. In our tests on 44 magnetic insulators of 3d metals, HSE06 missed the measured gap, mostly an edge of absorption, by 0.7 eV on average, and was usually too wide.", "Coordinates of k are in the reciprocal axes of the conventional cell.", "The remaining notes are on the crystal's structure and ground state.", "r²SCAN binds monovalent Cu in oxides too weakly against divalent Cu and the metal, by about 0.1 eV for each Cu atom in our test against measurement. So it makes Cu₂O unstable against CuO and Cu, though the real one is stable.", "r²SCAN+U can choose the wrong magnetic order, or give one to a crystal that really has none."], "caution": "Some of these results are doubtful; see the notes after them.", "values": {"refractive_index_at_long_wavelengths": 2.78, "electronic_permittivity": 7.74, "refractive_index_at_589_nm": 1.72, "refractive_index_at_589_nm_by_polarisation": {"across c": 1.68, "along c": 1.79}, "birefringence_at_long_wavelengths": 0.167, "birefringence_at_589_nm": 0.102, "abbe_number": null, "onset_of_direct_absorption_at_1_per_μm_eV": 1.11, "onset_above_band_gap_eV": 0.14, "onset_of_direct_absorption_at_10_per_μm_eV": 1.18, "direct_absorption_at_589_nm_per_μm": 26, "efficiency_of_an_ideal_solar_cell_0.5_μm_thick_by_direct_absorption_percent": 27.6}, "structure": {"cell": {"a": 8.511, "c": 20.218}, "sites": [["Cu", "3a", 0, 0, 0], ["Cu", "3a", 0, 0, 0.1423], ["Cu", "3a", 0, 0, 0.5002], ["Fe", "3a", 0, 0, 0.3551], ["Fe", "3a", 0, 0, 0.6451], ["Fe", "3a", 0, 0, 0.8556], ["P", "9b", 0.0011, 0.2989, 0.7509], ["P", "9b", 0.0013, 0.7058, 0.2486], ["O", "9b", 0.0093, 0.204, 0.8127], ["O", "9b", -0.0026, 0.7981, 0.1853], ["O", "9b", 0.0165, 0.812, 0.3104], ["O", "9b", 0.0209, 0.8384, 0.9263], ["O", "9b", 0.1387, 0.4632, 0.3555], ["O", "9b", 0.1576, 0.4988, 0.0934], ["O", "9b", 0.1656, 0.6738, 0.24], ["O", "9b", 0.1732, 0.4888, 0.7402]], "relaxed_in": "r²SCAN+U (U = 2.5 eV on Fe)", "starting_structure": "a calculated one from the Alexandria database"}, "ground_state": {"method": "r²SCAN+U", "program": "dft", "energy_above_hull_meV_per_atom": 89, "magnetic_order": "ferrimagnetic"}, "notes_on_the_results": {"notes": ["Those differ slightly, which adds to the error of any difference between the runs, and can by itself fail a check.", "Every transition is moved up by 0.68 eV, which makes the least direct gap 1.11 eV, as in HSE06. The band gap in HSE06 is 0.98 eV, and without a phonon or the flip of a spin nothing is absorbed between the two.", "The transition across r²SCAN+U's least direct gap, at the zone-boundary point k = (0.5, 0, 0.5), is weak: its Kane energy 2|p|²/m is 0.18 eV, as a mean over polarisations (0.03 across c and 0.47 along c). That is summed over the 2 transitions within about 0.03 eV of the lowest. No transition at that point up to 3.0 eV higher has a mean Kane energy of 1 eV. But absorption is strong just above that gap, so the transition across the least direct gap doesn't describe the edge.", "The polarisations' onsets lie close together: their spread, from where one reaches 1 per μm to where all do, is 0.02 eV.", "Up to 8 eV, the mean ε₂, smoothed by 0.1 eV, has peaks of 15 at 1.3 eV, 2.3 at 4.0 eV, 2.0 at 5.2 eV and 1.0 at 6.2 eV.", "Light of 589 nm lies above the direct gap, so the index there is the real part of a complex one, which we haven't tested and which can change fast with the wavelength. The mean index doesn't rise from 656 nm to 486, where it is 1.92 and 1.73, so it has no Abbe number.", "Sunlight (AM1.5G) offers 49.6 mA/cm² above the band gap of 0.98 eV, of which a film 500 nm thick on a mirror, with no reflection at its front, absorbs 43.9 by direct transitions. With only the radiative loss of a perfect absorber with that gap, a film's efficiency would be 27.6%. That is as uncertain as the absorption near the edge.", "The shift exceeds the gap that it corrects, so the strength of the absorption near the edge is uncertain. Where that absorption is strong, the index is uncertain too, even at long wavelengths. In a magnet one shift for all transitions is crude, and those within an ion's own shell, which colour many such crystals, are missing.", "The remaining notes are on the crystal's structure and ground state.", "Another structure of this formula, one from Alexandria in space group P2_1/m, lies 34 meV per atom below the crystal.", "The crystal has moments on Cu, which has no U, and in our tests on such compounds the gap in r²SCAN+U was typically a third of HSE06's."]}, "run_times": {"this_property": ["HSE06 single point with band energies, 2 runs (36 atoms, 16 k-points, bands at 4 k-points, spin-polarised): 2.6 to 2.8 min each on 16 vCPUs (AMD EPYC).", "PBEsol+U single point, 3 runs (36 atoms, 9 k-points, spin-polarised): 38 to 88 s each on 4 vCPUs (AMD EPYC), summing to 3.3 min.", "PBEsol+U single point (36 atoms, 9 k-points, spin-polarised): 64 s on 16 vCPUs (AMD EPYC).", "PBEsol+U search for the lowest filling of the orbitals (36 atoms, 9 k-points, spin-polarised, light settings): 3.8 min on 4 vCPUs (AMD EPYC).", "PBEsol+U single point, 3 runs (36 atoms, 9 k-points, spin-polarised): 22 s to 2.4 min each on 4 vCPUs, summing to 3.2 min.", "r²SCAN+U single point with independent-particle optics (36 atoms, 128 k-points, 253 bands, k·p interpolation between the k-points, spin-polarised): 2.2 min on 16 vCPUs (AMD EPYC).", "r²SCAN+U single point with independent-particle optics (36 atoms, 128 k-points, 1 k-point for the optics, 56 empty bands, spin-polarised): 91 s on 16 vCPUs (AMD EPYC).", "Together these used 3.4 vCPU-hours."]}}